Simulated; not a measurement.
{"formula": "YbNi4Cd", "space_group": "F-43m", "property": "a calculation that gave no result", "of": {"calculation": "a calculation of field gradients", "settings": {"element": "Ni", "spin_orbit": false}}, "method": {"name": "a calculation of field gradients, for the crystal as relaxed in r²SCAN", "program": "dft"}, "notes": ["The remaining notes are on the crystal's structure and ground state.", "r²SCAN binds trivalent Yb too weakly, by about 0.6 eV for each Yb atom beyond its usual error, and divalent YbCl₂ by 0.4, in our tests against measurement. It also puts Yb's filled 4f levels too high, which narrows the gap of a compound of divalent Yb or closes it.", "r²SCAN can give a metal moments that are too large, or that the real one lacks, and can choose the wrong order."], "structure": {"cell": {"a": 6.938}, "sites": [["Yb", "4a", 0, 0, 0], ["Ni", "16e", 0.6243, 0.6243, 0.6243], ["Cd", "4c", 0.25, 0.25, 0.25]], "relaxed_in": "r²SCAN", "starting_structure": "a calculated one from the Materials Project"}, "ground_state": {"method": "r²SCAN", "program": "dft", "energy_above_hull_meV_per_atom": 0, "magnetic_order": "antiferromagnetic"}, "notes_on_the_results": {"notes": ["The electrons settled in another state when they were calculated again."]}, "run_times": {"this_calculation": ["r²SCAN single point with electric field gradients, with its SCF unconverged (12 atoms, 1,323 k-points, spin-polarised): 7.3 min on 16 vCPUs (AMD EPYC).", "r²SCAN single point with electric field gradients (12 atoms, 1,323 k-points, spin-polarised): 15 min on 32 vCPUs (AMD EPYC).", "r²SCAN single point with electric field gradients (12 atoms, 1,323 k-points, spin-polarised): 3.3 min on 16 vCPUs (AMD EPYC).", "Together these used 11 vCPU-hours."]}}